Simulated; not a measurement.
{"formula": "LaBi3", "space_group": "I4/mmm", "property": "core-level shift in X-ray photoemission", "of": {"line": "La 3d", "reference": "fcc lanthanum, in space group 225"}, "method": {"name": "r²SCAN without spin–orbit coupling, with a core electron lifted to the Fermi level on one atom in a supercell of 36 atoms, and the valence electrons relaxed (ΔSCF). Our own script subtracts the reference crystal's result", "program": "VASP 6.6.1", "known_error": "We have set no line of La against a measurement, and it may miss by more than other elements' did. In our tests on 43 lines of metals it missed the measured shifts by 0.3 eV on average, and Pd's and Pt's in intermetallics were about 0.6 too high."}, "notes": ["A real line of La is often split, since a hole can change the filling of the f shell or couple to it, and this gives only one energy for it. The shell needn't screen the hole here as it does in the reference, which can itself shift the line by 1 eV or more. In our tests, a second code's shift was 0.7 eV lower than VASP's for La in LaN, and 1.2 for Ce in CeO₂.", "A positive shift is a higher binding energy than the reference's. The initial-state part is from the level's depth in the ground state, and the screening part is positive where the hole is screened less well than in the reference. Satellites, vibrations and surfaces are left out.", "The level's depth is from the crystal's own cell, and the screening part from two runs of the supercell with the same settings, with the hole and without. There the hole's atom is a species of its own, and the others may have softer PAW files.", "The reference was calculated at its structure as relaxed in r²SCAN."], "caution": "The crystal's structure or ground state is in some doubt; see the notes after the results.", "values": {"binding_energy_shift_eV": -0.12, "initial_state_part_eV": 0.03, "screening_part_eV": -0.15, "counted_from": "the Fermi level", "reference_counted_from": "the Fermi level"}, "structure": {"cell": {"a": 4.712, "c": 11.209}, "sites": [["La", "2a", 0, 0, 0], ["Bi", "2b", 0, 0, 0.5], ["Bi", "4d", 0, 0.5, 0.25]], "relaxed_in": "r²SCAN+rVV10", "starting_structure": "a calculated one from the Alexandria database"}, "ground_state": {"method": "r²SCAN+rVV10", "program": "our DFT code", "energy_above_hull_meV_per_atom": 56, "magnetic_order": "none"}, "notes_on_the_results": {"notes": ["Only the shift is given, since we have no measured line of the reference to set a scale.", "The remaining notes are on the crystal's structure and ground state.", "Another structure of this formula, one from the Materials Project in space group Pm-3m, lies 28 meV per atom below the crystal."]}, "run_times": {"this_property": ["VASP, r²SCAN ground state with its core levels, 2 runs: 25 s (1 atom, 18×18×18 k-mesh) and 97 s (4 atoms, 1,600 k-points) on 16 vCPUs (AMD EPYC).", "VASP, r²SCAN ΔSCF core-level binding energy from a ground state and a core-hole run, 2 runs (3×3×3 k-mesh): 32 min (27 atoms) and 1.7 h (36 atoms) on 16 vCPUs.", "Together these used 36 vCPU-hours.", "Its runs, timed or not, include those on its reference."]}}